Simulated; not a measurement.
{"formula": "CaCu3Cr2Sb2O12", "space_group": "Pn-3", "property": "magnetic ground state among collinear orders", "method": {"name": "r²SCAN+U (U = 3 eV on Cu and 1 eV on Cr)", "program": "dft", "known_error": "On oxides and halides with a U in our tests, it told rightly whether a magnet has a net moment or is an antiferromagnet in 158 of 184, missed measured ordered moments by 0.3 μB on average, and gave an order to 10 of 11 that really have none. Its competing phases and elements may have used any of our builds. Put on one zero, their energies agreed within 0.13 meV per atom in nine of ten, but about one magnetic run in fifty ended in another state."}, "notes": ["The moments are spins alone, and a site's is that within a sphere whose radius is about 0.4 of its atom's shortest bond.", "The values with spin–orbit coupling rest on a further run, with no atom moved and the spins started along c. All the others leave it out.", "In our tests on ten oxides and oxychlorides of divalent Cu, the gap in r²SCAN with a U missed measured ones by 0.4 eV on average, and was from 1.0 too narrow to 0.4 too wide."], "caution": "Some of these results are doubtful; see the notes after them.", "structure": {"origin_choice": 2, "cell": {"a": 7.462}, "sites": [["Ca", "2a", 0.25, 0.25, 0.25], ["Cu", "6d", 0.25, 0.75, 0.75], ["Cr", "4b", 0, 0, 0], ["Sb", "4c", 0.5, 0.5, 0.5], ["O", "24h", 0.054, 0.5731, 0.7504]], "relaxed_in": "r²SCAN+U (U = 3 eV on Cu and 1 eV on Cr)", "starting_structure": "a calculated one from the Open Quantum Materials Database"}, "values": {"magnetic_order": "ferrimagnetic", "kind_of_order_is_decided_in_this_method": true, "net_moment_μB_per_formula_unit": 3.0, "magnetisation_T": 0.17, "site_moments_μB": {"Cu": -0.68, "Cr": 2.41, "O": -0.06}, "with_spin_orbit": {"sizes_of_spin_moments_μB": {"Cu": 0.68, "Cr": 2.41}, "net_spin_moment_μB_per_formula_unit": 3.0}, "without_it_on_the_same_k_points": {"sizes_of_spin_moments_μB": {"Cu": 0.68, "Cr": 2.41}, "net_spin_moment_μB_per_formula_unit": 3.0}, "list_of_orders": [{"order": "the ground state's order (spins opposed in all of the Cr–Cu pairs at 3.23 Å, none of the Cu–Cu pairs at 3.74 Å and all of the Cr–Cu pairs at 6.19 Å)", "energy_meV_per_magnetic_atom": -34}, {"order": "spins opposed in 3/4 of the Cr–Cu pairs at 3.23 Å, none of the Cu–Cu pairs at 3.74 Å and 3/4 of the Cr–Cu pairs at 6.19 Å", "energy_meV_per_magnetic_atom": -25}, {"order": "spins opposed in 3/4 of the Cr–Cu pairs at 3.23 Å, 1/6 of the Cu–Cu pairs at 3.74 Å and 7/12 of the Cr–Cu pairs at 6.19 Å", "energy_meV_per_magnetic_atom": -24}, {"order": "parallel spins", "energy_meV_per_magnetic_atom": 0}]}, "ground_state": {"method": "r²SCAN+U", "program": "dft", "energy_above_hull_meV_per_atom": 0}, "notes_on_the_results": {"notes": ["By their coarse meshes of k-points, the list's energies can be several meV off.", "Spins are opposed in all of the Cr–Cu pairs at 3.23 Å and in none of the Cu–Cu pairs at 3.73 Å.", "This is the lowest state found from 16 collinear starts. The list's distances and energies, per Cu or Cr atom, are from rougher runs with fewer k-points, on the structure relaxed from parallel spins. With the two compared states relaxed and with the full k-points, this state lies 35 meV per Cu or Cr atom below parallel spins. The list leaves out further states, from −21 up.", "The electrons with a U may settle in several states, and this is the lowest that a search found in this cell."]}}